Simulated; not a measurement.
{"formula": "In2SiF8", "space_group": "C2/m", "property": "Bader charges", "method": {"name": "r²SCAN+rVV10, with Bader's analysis of the density", "program": "our DFT code", "known_error": "In our tests on over 100 crystals, our DFT code's and VASP's mean charges of an element differed by 0.01 e in the median, and by about 0.3 e at most, in perchlorates, where our DFT code's match a calculation with all the electrons."}, "notes": ["Sites are numbered by element in the order of the structure's list, and are given only where an element's atoms differ by 0.05 e or more.", "A Bader charge is not an oxidation state: in a salt it's usually smaller, and in an alloy it also counts how the atoms share the space.", "Our own script averages the atoms' charges, and gives any maximum of the density on a bond between two like atoms of a non-metal or metalloid to those atoms.", "The remaining notes are on the crystal's structure and ground state.", "The gap of a halide in r²SCAN+rVV10 is typically 25 to 35% too narrow, by our tests."], "structure": {"cell": {"a": 10.659, "b": 4.746, "c": 6.274, "beta": 94.14}, "sites": [["In", "4i", 0.1226, 0, 0.48], ["Si", "2a", 0, 0, 0], ["F", "4i", 0.1287, 0, 0.848], ["F", "4i", 0.3122, 0, 0.4648], ["F", "8j", 0.0715, 0.2428, 0.1621]], "relaxed_in": "r²SCAN+rVV10", "starting_structure": "a calculated one from the Alexandria database"}, "values": {"mean_charges_e": {"In": 1.58, "Si": 3.41, "F": -0.82}, "charges_of_unlike_sites_e": {"F1": -0.84, "F2": -0.75, "F3": -0.84}, "mean_basin_volumes_Å3": {"In": 16.0, "Si": 2.3, "F": 14.7}}, "ground_state": {"method": "r²SCAN+rVV10", "program": "our DFT code", "energy_above_hull_meV_per_atom": 82, "magnetic_order": "none"}, "notes_on_the_results": {"notes": ["The basins leave out 4% of the cell, where the density is under 0.001 electrons per bohr³."]}, "run_times": {"this_property": ["Our DFT code, r²SCAN+rVV10 single point with Bader charges (11 atoms, 240 k-points): 7 s on 16 vCPUs (AMD EPYC)."]}}